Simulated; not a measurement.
{"formula": "Ba6PtAu5", "space_group": "Cmmm", "property": "electric field gradients and quadrupole couplings", "method": {"name": "r²SCAN", "program": "dft", "known_error": "In our tests on 74 crystals, 83 quadrupole couplings of various elements lay typically 10% from the measured ones, and within 25% four times in five, though small ones can be far off."}, "notes": ["Spin–orbit coupling is left out, which can move the gradients at and beside Pt and Au. In our tests it moved some heavy elements' by next to nothing, and Bi's in Bi₂Se₃ by over half."], "caution": "Some of these results are doubtful; see the notes after them.", "structure": {"cell": {"a": 5.594, "b": 16.784, "c": 7.916}, "sites": [["Ba", "4k", 0, 0, 0.2406], ["Ba", "8n", 0, 0.3376, 0.2471], ["Pt", "2b", 0.5, 0, 0], ["Au", "2c", 0.5, 0, 0.5], ["Au", "4i", 0, 0.1714, 0], ["Au", "4j", 0, 0.1665, 0.5]], "relaxed_in": "r²SCAN", "starting_structure": "a calculated one from the Alexandria database"}, "values": {"sites": null}, "ground_state": {"method": "r²SCAN", "program": "dft", "energy_above_hull_meV_per_atom": 32, "magnetic_order": "none"}, "notes_on_the_results": {"notes": ["The gradients are for atoms at rest. Vzz is the tensor's principal value of largest size, in 10²¹ V/m², and η its asymmetry. C_Q is the size of eQVzz/h, for ¹⁹⁷Au, which has spin 3/2 and Q = +547 mb (Stone, IAEA, INDC(NDS)-0833, 2021). A site's number counts its element's sites in the structure's order. None is given as a value, since a gradient at Au didn't settle.", "At Au1, Vzz = −4.96 along a and η = 0.39, so ¹⁹⁷Au has C_Q = 65.6 MHz and its NQR line at 33.6 MHz. A coarser mesh of k-points changes it by 9%.", "The gradient at Au2 didn't settle, since its Vzz of about −2.69 changes by 0.90 on a coarser mesh of k-points.", "The gradient at Au3 didn't settle, since its Vzz of about +1.73 changes by 1.01 on a coarser mesh of k-points.", "By Löwdin's projections, Au1's d orbitals hold 9.72 electrons, and dxy + dx²−y² − (dxz + dyz)/2 − dz² is −0.01, with z along the axis of Vzz. These counts move charge from anions to cations, so they compare only between sites with like neighbours, and to about 0.03 electron. A positive imbalance makes Vzz more positive, but uneven p orbitals, which aren't counted, often outweigh it.", "Vzz at other sites: Ba1 +1.50, Ba2 −0.99, Pt +0.41. Vzz at Pt is unsure, since it changes much with the k-points.", "At another element's site that isn't called unsure, a coarser mesh of k-points may change the gradient by up to a quarter, or by 0.04 × 10²¹ V/m² where it is small."]}, "run_times": {"this_property": ["r²SCAN single point with electric field gradients, 2 runs (12 atoms, 800 eV cutoff): 34 s (300 k-points) and 50 s (540 k-points) on 16 vCPUs (AMD EPYC).", "r²SCAN single point (12 atoms, 300 k-points): 11 s on 16 vCPUs (AMD EPYC).", "Together these used 25 vCPU-minutes."]}}